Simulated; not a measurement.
{"formula": "Li2PbGeCl6", "space_group": "R3", "property": "refractive index and optical absorption", "method": {"name": "r²SCAN with spin–orbit coupling, by independent particles, with the shift that would give HSE06's gap without the coupling, and without excitons, local fields or phonons", "program": "dft", "known_error": "In our tests it missed 15 measured gaps of compounds of Tl, Pb or Bi by 0.4 eV on average, mostly too low, and eight refractive indices were 4% too high."}, "notes": ["Each transition is smeared by 0.1 eV, which limits how well an onset is placed.", "If this is a halide perovskite, its gap with the coupling is far too narrow: in our tests by 0.5 eV with germanium, and in static cubic cells by 1.1 to 2.1 with tin and 1.5 with lead.", "The remaining notes are on the crystal's structure and ground state.", "Without spin–orbit coupling, the gap in r²SCAN+rVV10 of a halide of Tl or Pb is typically about 10% too narrow.", "With spin–orbit coupling a gap in r²SCAN+rVV10 is usually too narrow, so it needn't be nearer the real one than the gap without."], "values": {"refractive_index_at_long_wavelengths": 1.97, "electronic_permittivity": 3.89, "refractive_index_at_589_nm": 2.04, "refractive_index_at_589_nm_by_polarisation": {"across c": 2.04, "along c": 2.02}, "birefringence_at_long_wavelengths": 0.015, "birefringence_at_589_nm": 0.019, "abbe_number": 21, "onset_of_direct_absorption_at_1_per_μm_eV": 4.2, "onset_above_band_gap_eV": 0.12, "onset_of_direct_absorption_at_10_per_μm_eV": 4.27, "direct_absorption_at_589_nm_per_μm": 0, "efficiency_of_an_ideal_solar_cell_0.5_μm_thick_by_direct_absorption_percent": 0.0}, "structure": {"cell": {"a": 6.799, "c": 17.704}, "sites": [["Li", "3a", 0, 0, 0], ["Li", "3a", 0, 0, 0.4803], ["Pb", "3a", 0, 0, 0.1933], ["Ge", "3a", 0, 0, 0.6744], ["Cl", "9b", 0.0102, 0.3996, 0.7535], ["Cl", "9b", 0.016, 0.5896, 0.256]], "relaxed_in": "r²SCAN+rVV10", "starting_structure": "a calculated one from the Alexandria database"}, "ground_state": {"method": "r²SCAN+rVV10", "program": "dft", "energy_above_hull_meV_per_atom": 42, "magnetic_order": "none"}, "notes_on_the_results": {"notes": ["Every transition is moved up by 0.62 eV, which without the coupling would make the least direct gap 4.80 eV, as in HSE06. The coupling narrows r²SCAN's least direct gap by 0.60 eV, to 3.59 eV, which the shift makes 4.20 eV. It narrows r²SCAN's band gap by 0.59 eV, and the same change turns the 4.68 eV in HSE06 into 4.08 eV.", "Up to 11 eV, the mean ε₂, smoothed by 0.1 eV, has peaks of 1.3 at 4.4 eV, 2.8 at 4.9 eV, 5.8 at 5.8 eV and 5.2 at 7.0 eV.", "Without the coupling, by the same functional and shift, absorption would reach 1 per μm at 4.80 eV, which is 0.12 eV above its band gap of 4.68 eV; the index at 589 nm would be 2.01; the Abbe number would be 23.1; a film's efficiency would be 0.0%."]}, "run_times": {"this_property": ["r²SCAN single point, 2 runs (10 atoms): 12 s (50 k-points) and 17 s (196 k-points) on 4 vCPUs (Intel Xeon).", "r²SCAN single point with band energies, 3 runs (10 atoms, 50 k-points): from 16 s (bands at 15 k-points) to 18 s (bands at 25 k-points) on 4 vCPUs (Intel Xeon), summing to 51 s.", "HSE06 single point with band energies (10 atoms, 3×3×3 k-mesh, bands at 4 k-points): 26 s on 16 vCPUs (Intel Xeon).", "r²SCAN+SOC single point with band energies (10 atoms, 50 k-points, with a search for the band edges over many further k-points): 15 s on 16 vCPUs (Intel Xeon).", "r²SCAN+SOC single point with independent-particle optics (10 atoms, 100 k-points, 2,700-point k-mesh for the optics, 164 bands): 7.8 min on 16 vCPUs (Intel Xeon).", "r²SCAN single point with independent-particle optics (10 atoms, 100 k-points, 2,700-point k-mesh for the optics, 82 bands): 83 s on 16 vCPUs (Intel Xeon).", "r²SCAN single point with independent-particle optics (10 atoms, 4×4×4 k-mesh, 82 bands, k·p interpolation between the k-points): 51 s on 4 vCPUs (Intel Xeon).", "Together these used 2.8 vCPU-hours."]}}